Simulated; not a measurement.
{"formula": "Nb2P4O15", "space_group": "P2_1", "property": "orbital make-up of the electronic states", "method": {"name": "r²SCAN, with Löwdin's projections of the states", "program": "our DFT code", "known_error": "In our tests on 61 crystals, our DFT code and VASP agreed within 0.05 eV on a centre and 1 point on a share nine times in ten, but another choice of orbitals often changes a share by 10 to 60% of itself, and typically moves a centre by 0.1 eV, or by 0.3 for an early metal's d and 0.7 for a metal's p."}, "notes": ["Our DFT code projects the states on free atoms' orbitals, made orthogonal by Löwdin's method, and our own script averages over energy, so counts and shares are approximate.", "A shell's centre is the mean energy of the middle 80% of its filled states, over all its element's atoms, and its marks are the means around their 10% and 90% points. Its count includes its share of the bonds, so a formally empty shell has one too.", "What a shell has below the lowest energy that is counted, as in the 2s bands of N, O and F, is left out, so its count can be short.", "Energies are from the valence-band top, and states are counted down to −12 eV. A shell may have gaps between its marks, so its centre is a mean and needn't be a level. Weight in a distant band can pull a mark far out, and the centre too.", "The shares of the highest filled and the lowest empty state are means over any states that are degenerate with them. Those within 0.3 eV can differ, since a flatter band nearby can outweigh that state.", "The rest of the states lies in shells that aren't named, such as most elements' outer s, or in no orbital, as between the atoms. Most metals' empty p shells aren't projected on, so their neighbours' counts and shares take in part of that weight.", "The remaining notes are on the crystal's structure and ground state.", "In a wide-gap oxide of Ti, V, Nb, Ta, Mo or W, the gap in r²SCAN is typically 0 to 15% below the measured edge of absorption, by our tests."], "values": {"filled_shells": {"Nb 4d": {"electrons_per_atom": 2.6, "centre_eV": -3.06, "lower_mark_eV": -6.6, "upper_mark_eV": -0.7}, "P 3p": {"electrons_per_atom": 1.1, "centre_eV": -5.59, "lower_mark_eV": -9.9, "upper_mark_eV": -1.9}, "O 2p": {"electrons_per_atom": 4.9, "centre_eV": -2.63, "lower_mark_eV": -6.8, "upper_mark_eV": -0.4}}, "shares_within_0.3_eV_of_the_valence_band_top_percent": {"O 2p": 96, "Nb 4d": 2, "the rest": 2}, "shares_within_0.3_eV_of_the_conduction_band_bottom_percent": {"Nb 4d": 76, "O 2p": 15, "P 3p": 4, "the rest": 5}, "shares_of_the_highest_filled_state_percent": {"O 2p": 96, "Nb 4d": 2, "the rest": 1}, "shares_of_the_lowest_empty_state_percent": {"Nb 4d": 76, "O 2p": 12, "P 3p": 7, "the rest": 5}}, "structure": {"cell": {"a": 8.435, "b": 6.649, "c": 10.951, "beta": 105.79}, "sites": [["Nb", "2a", 0.1961, 0, 0.4017], ["Nb", "2a", 0.2158, 0.9766, 0.8975], ["P", "2a", 0.1732, 0.6731, 0.1432], ["P", "2a", 0.1901, 0.2971, 0.6577], ["P", "2a", 0.413, 0.6149, 0.6113], ["P", "2a", 0.4163, 0.3512, 0.1456], ["O", "2a", 0.0153, 0.5566, 0.094], ["O", "2a", 0.0355, 0.4152, 0.5983], ["O", "2a", 0.1606, 0.2149, 0.3159], ["O", "2a", 0.1707, 0.809, 0.7769], ["O", "2a", 0.1735, 0.809, 0.2534], ["O", "2a", 0.1993, 0.2271, 0.7909], ["O", "2a", 0.2193, 0.1273, 0.5739], ["O", "2a", 0.2218, 0.7826, 0.0376], ["O", "2a", 0.2815, 0.7108, 0.5113], ["O", "2a", 0.3089, 0.1986, 0.0661], ["O", "2a", 0.319, 0.5193, 0.1975], ["O", "2a", 0.3451, 0.4425, 0.6823], ["O", "2a", 0.4463, 0.0215, 0.4294], ["O", "2a", 0.464, 0.957, 0.9143], ["O", "2a", 0.4818, 0.7692, 0.7213]], "relaxed_in": "r²SCAN", "starting_structure": "a calculated one from the Materials Project"}, "ground_state": {"method": "r²SCAN", "program": "our DFT code", "energy_above_hull_meV_per_atom": 15, "magnetic_order": "none"}, "notes_on_the_results": {"notes": ["The remaining notes are on the crystal's structure and ground state.", "The crystal's relaxation began in space group P1 with 42 atoms in the primitive cell, and ended within 0.03 Å of the higher symmetry of space group P2_1."]}, "run_times": {"this_property": ["Our DFT code, r²SCAN single point with density of states (42 atoms, 36 k-points, 378-point k-mesh for the density of states): 5.4 min on 16 vCPUs (AMD EPYC)."]}}